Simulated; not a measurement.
{"material": "amorphous SiO₂/largely crystalline HfO₂ with an oxide layer of 50% Ba and 50% Y, at 3.6×10¹⁴ cations/cm²", "family": "thinner and thicker dipole layers between amorphous silica and largely crystalline hafnia", "design": {"dopant": "Y", "codopant": "Ba", "share": 50, "cations": 4}, "added_cations_1e14_per_cm2": {"Ba": 1.81, "Y": 1.81}, "method": "Learned potentials made this structure. NEP89 quenched the two films, and PET-MAD relaxed them, and then, with every mass set to 25 u, melted the middle of the stack at 5000 K, held it at 3200 K for 4.5 ps, cooled it to 1400 K in 9 ps and then to 100 K, and relaxed it. r²SCAN at 500 eV (PAW, Γ point, dipole correction) then relaxed it for up to 12 steps, towards 0.12 eV/Å. Atoms tagged 0 stayed where the potentials put them, and those tagged 2 moved as one body. The undoped stacks' and crystalline oxides' values were calculated beforehand in the DFT code, with the same PAW files. A threshold shift is the vacuum step of a blank, which is the same stack with a layer of HfO₂, less this stack's. The blank's layer has as many cations as this one. What HSE06 adds to the blank is taken from a blank with eight. No cell was tested for whether bonds still join the silica to the hafnia.", "check_against_measurements": "At this dose the method failed its check. With La, Al and Y, mean shifts from the blank were 0.165 V off, where predicting no shift gives 0.166, though the three came out in the measured order. From the stack with no layer, which wasn't the check's zero, they were 0.05 V off. The measured values were interpolated or scaled from other doses, and the other elements and quantities are unchecked at this one. No measured shift was compared for Ba. Measured with Y alone, in other stacks: −0.14 V for 0.1 nm of its oxide, and −0.22 V for 0.7 nm (Zheng et al., IEEE Transactions on Electron Devices, 2022).", "limits": "There is no silicon channel, gate metal or fixed charge, and the layer was put at the interface by hand. The potentials have no explicit long-range electrostatics. PET-MAD's energies favour large dipoles more than r²SCAN's do, so it probably exaggerates differences between layers. The slab's free faces can set its gap. The melt's height is fixed by an assumed volume for each oxide, which the added thickness mostly repeats.", "note": "This is one small glass. Its step scatters from glass to glass by 0.6 to 1.2 V, depending on the layer, so only the mean of many is a prediction. A state's shares are as the DFT code divides it among the atoms, and another division would give other shares.", "zero_of_the_shifts": "The blank only adds HfO₂ to HfO₂, which should shift nothing, yet its vacuum step lies 0.21 ± 0.05 V from that of the stack with no layer, for an unknown cause. So the zero of these shifts is unsure by about that much, and those from the blank were mostly more negative than the measured ones.", "threshold_shift_of_all_cells_V": {"mean": -0.535, "standard_error": 0.074, "cells": 128, "mean_from_the_stack_with_no_layer": -0.322}, "r2SCAN": {"vacuum_step_hafnia_less_silica_eV": -0.395, "slab_gap_eV": 4.265, "highest_filled_state_shares": {"O": 0.96, "Si": 0.0, "Hf": 0.04, "Y": 0.0, "Ba": 0.0}, "lowest_empty_state_shares": {"O": 0.5, "Si": 0.05, "Hf": 0.4, "Y": 0.04, "Ba": 0.01}, "threshold_shift_V": -1.266, "largest_force_left_eV_per_angstrom": 0.108, "dopants": {"Ba": {"effective_coordination_number": 6.76, "oxygen_bond_angstrom": 2.87, "share_of_its_oxygens_on_Si": 0.5, "share_of_its_oxygens_on_Hf": 0.88}, "Y": {"effective_coordination_number": 4.34, "oxygen_bond_angstrom": 2.209, "share_of_its_oxygens_on_Si": 0.8, "share_of_its_oxygens_on_Hf": 0.4}}, "Si_O_Si_bridges": 40, "oxygens_on_one_Si": 15, "O_O_bonds": 0}, "structure_from_the_learned_potentials": {"cell_angstrom": [10.5, 10.5, 28.0], "elements": "O Si O O O O Si O O O Si O O O Si O O Si O Si O Si O O O Si O Si Si O Si Si O O O O Si O O O O O Si O O O O O Si Si Si Si O O O O O O O O Si O O Si Si Si O O Si O Si O O Hf O Hf Hf Hf Hf O Hf O Hf Hf O O Hf O Hf O Hf O Hf O O Hf O O O Hf O Hf O O O O O O O O O O Hf O O O O O O O O O O O Hf Hf Hf O Hf O O Hf O O O O Hf O Hf O Hf O O O O Y Ba O O O Ba O Y", "tags": "010100001001101001000101011101000010001111011110110101011011111010010011112211221221121212112222111112212221122121222111122212211112121112222121111111111", "positions_angstrom": [[2.121, 7.28, 5.219], [6.525, 8.129, 9.874], [10.264, 1.556, 7.954], [6.689, 3.406, 13.16], [2.691, 8.242, 7.709], [8.355, 8.876, 6.774], [4.831, 10.38, 6.103], [0.05, 10.174, 5.994], [0.874, 9.723, 11.62], [6.27, 8.581, 8.342], [0.687, 0.964, 6.731], [3.431, 0.381, 12.543], [1.513, 3.11, 9.881], [10.127, 7.461, 5.59], [3.074, 5.825, 15.464], [0.096, 8.623, 8.006], [5.405, 4.219, 6.369], [5.821, 5.88, 10.05], [1.073, 3.748, 7.559], [0.381, 2.865, 8.714], [3.674, 9.359, 5.525], [9.186, 2.963, 10.92], [3.021, 3.514, 5.696], [0.528, 0.69, 13.68], [0.8, 4.905, 5.235], [6.766, 2.482, 14.568], [0.904, 3.709, 14.267], [6.355, 3.08, 11.593], [0.868, 6.426, 5.803], [6.056, 4.662, 11.102], [1.425, 3.586, 5.984], [3.498, 0.993, 8.326], [4.831, 1.484, 5.629], [4.603, 10.494, 7.696], [8.488, 7.912, 12.642], [6.742, 6.724, 6.612], [9.913, 8.779, 6.544], [4.023, 2.496, 7.928], [3.328, 0.922, 9.922], [3.166, 5.223, 10.487], [7.632, 2.481, 10.84], [9.297, 4.163, 11.943], [6.857, 8.356, 6.856], [5.164, 7.344, 10.462], [2.8, 7.512, 12.144], [9.564, 3.473, 9.421], [7.345, 6.633, 10.029], [1.055, 6.288, 7.422], [2.281, 6.509, 11.081], [0.833, 5.15, 13.689], [1.317, 7.613, 8.312], [7.722, 9.274, 12.323], [0.813, 2.128, 5.581], [8.895, 10.407, 12.569], [2.126, 0.716, 7.473], [5.21, 2.031, 11.318], [2.928, 2.859, 11.925], [6.137, 9.443, 5.86], [10.166, 1.699, 11.251], [1.444, 7.159, 9.863], [3.694, 1.453, 11.432], [1.364, 5.174, 11.949], [6.946, 3.623, 15.685], [5.452, 5.758, 6.983], [10.446, 0.378, 12.146], [3.242, 7.932, 6.191], [4.287, 6.706, 6.376], [7.192, 9.27, 10.759], [4.372, 2.923, 6.385], [5.309, 5.519, 8.589], [2.226, 3.969, 11.022], [1.906, 6.175, 14.386], [7.379, 6.36, 14.47], [5.752, 1.164, 18.757], [2.493, 3.374, 20.76], [4.243, 4.788, 21.245], [2.53, 1.328, 18.735], [0.709, 9.566, 17.403], [4.243, 10.035, 21.259], [5.997, 5.9, 20.965], [5.857, 6.527, 18.942], [9.492, 3.37, 20.764], [0.743, 4.785, 21.245], [2.56, 6.2, 18.593], [5.398, 1.638, 14.648], [2.493, 0.648, 20.963], [9.263, 6.628, 18.743], [4.242, 8.661, 22.731], [9.171, 7.298, 15.22], [7.739, 3.412, 22.718], [5.976, 5.33, 15.416], [6.529, 0.697, 16.971], [9.494, 2.119, 22.347], [2.492, 8.622, 20.775], [4.239, 3.416, 22.716], [0.744, 10.033, 21.259], [0.147, 8.8, 15.096], [6.064, 5.788, 17.196], [0.624, 5.667, 19.09], [5.906, 10.192, 15.078], [9.559, 8.462, 17.717], [7.745, 4.786, 21.249], [0.742, 6.22, 22.776], [7.454, 7.764, 18.732], [4.244, 0.977, 22.776], [5.99, 3.375, 20.762], [5.99, 8.623, 20.776], [2.541, 0.028, 17.065], [7.839, 5.244, 19.166], [0.744, 0.975, 22.777], [0.746, 3.414, 22.716], [4.225, 5.163, 19.222], [2.493, 7.366, 22.355], [4.356, 10.31, 19.063], [7.748, 6.219, 22.779], [9.493, 0.642, 20.968], [5.995, 0.648, 20.965], [8.052, 9.137, 15.448], [0.92, 10.383, 19.153], [4.122, 4.714, 14.845], [3.99, 9.708, 15.042], [9.494, 5.898, 20.961], [9.491, 8.619, 20.774], [4.243, 6.221, 22.775], [7.684, 9.409, 17.599], [7.742, 10.033, 21.261], [5.993, 2.123, 22.346], [9.3, 6.085, 16.774], [3.819, 8.792, 16.961], [4.248, 2.289, 18.248], [2.492, 5.248, 16.856], [2.494, 2.124, 22.345], [1.937, 7.932, 17.511], [2.492, 5.9, 20.96], [1.391, 2.495, 17.784], [5.847, 8.855, 16.768], [9.458, 0.076, 14.847], [7.743, 0.974, 22.781], [9.495, 7.366, 22.355], [0.743, 8.661, 22.731], [5.995, 7.369, 22.356], [4.195, 7.572, 18.572], [7.738, 8.66, 22.732], [9.867, 0.518, 16.692], [9.966, 6.037, 13.773], [2.268, 9.26, 13.281], [9.563, 3.149, 17.689], [6.474, 9.628, 13.254], [7.978, 1.429, 14.621], [7.61, 0.083, 19.177], [2.767, 2.284, 15.264], [3.998, 7.127, 15.692], [8.118, 5.834, 12.433]]}, "structure_after_r2SCAN": {"cell_angstrom": [10.5, 10.5, 28.0], "elements": "O Si O O O O Si O O O Si O O O Si O O Si O Si O Si O O O Si O Si Si O Si Si O O O O Si O O O O O Si O O O O O Si Si Si Si O O O O O O O O Si O O Si Si Si O O Si O Si O O Hf O Hf Hf Hf Hf O Hf O Hf Hf O O Hf O Hf O Hf O Hf O O Hf O O O Hf O Hf O O O O O O O O O O Hf O O O O O O O O O O O Hf Hf Hf O Hf O O Hf O O O O Hf O Hf O Hf O O O O Y Ba O O O Ba O Y", "tags": "010100001001101001000101011101000010001111011110110101011011111010010011112211221221121212112222111112212221122121222111122212211112121112222121111111111", "positions_angstrom": [[2.121, 7.28, 5.219], [6.383, 8.167, 9.886], [10.264, 1.556, 7.954], [6.577, 3.401, 13.099], [2.691, 8.242, 7.709], [8.355, 8.876, 6.774], [4.831, 10.38, 6.103], [0.05, 10.174, 5.994], [0.616, 9.81, 11.631], [6.27, 8.581, 8.342], [0.687, 0.964, 6.731], [3.237, 0.383, 12.521], [1.464, 3.119, 9.905], [10.127, 7.461, 5.59], [2.809, 5.81, 15.36], [0.096, 8.623, 8.006], [5.405, 4.219, 6.369], [5.665, 5.918, 10.076], [1.073, 3.748, 7.559], [0.381, 2.865, 8.714], [3.674, 9.359, 5.525], [9.047, 3.071, 10.824], [3.021, 3.514, 5.696], [0.234, 0.738, 13.714], [0.8, 4.905, 5.235], [6.527, 2.516, 14.523], [0.702, 3.722, 14.118], [6.217, 3.111, 11.541], [0.868, 6.426, 5.803], [5.839, 4.702, 11.127], [1.425, 3.586, 5.984], [3.498, 0.993, 8.326], [4.831, 1.484, 5.629], [4.603, 10.494, 7.696], [8.224, 7.984, 12.581], [6.742, 6.724, 6.612], [9.913, 8.779, 6.544], [4.023, 2.496, 7.928], [3.269, 0.928, 9.911], [3.093, 5.263, 10.519], [7.481, 2.633, 10.683], [9.151, 4.304, 11.801], [6.857, 8.356, 6.856], [4.983, 7.392, 10.392], [2.66, 7.562, 12.168], [9.535, 3.504, 9.336], [7.186, 6.68, 10.121], [1.055, 6.288, 7.422], [2.182, 6.539, 11.108], [0.587, 5.186, 13.618], [1.317, 7.613, 8.312], [7.47, 9.353, 12.291], [0.813, 2.128, 5.581], [8.623, 10.503, 12.549], [2.126, 0.716, 7.473], [5.125, 1.991, 11.316], [2.868, 2.89, 11.926], [6.137, 9.443, 5.86], [9.963, 1.792, 11.261], [1.389, 7.183, 9.859], [3.592, 1.458, 11.441], [1.23, 5.215, 11.906], [6.564, 3.677, 15.629], [5.452, 5.758, 6.983], [10.195, 0.47, 12.166], [3.242, 7.932, 6.191], [4.287, 6.706, 6.376], [6.974, 9.375, 10.721], [4.372, 2.923, 6.385], [5.309, 5.519, 8.589], [2.149, 4.004, 11.047], [1.63, 6.23, 14.326], [7.135, 6.394, 14.433], [5.321, 1.034, 18.665], [2.056, 3.111, 20.609], [3.806, 4.525, 21.095], [2.027, 1.208, 18.651], [0.334, 9.383, 17.249], [3.806, 9.772, 21.108], [5.56, 5.637, 20.815], [5.469, 6.432, 18.875], [9.055, 3.107, 20.613], [0.306, 4.522, 21.095], [2.176, 6.062, 18.479], [5.183, 1.629, 14.525], [2.056, 0.385, 20.812], [8.84, 6.387, 18.598], [3.805, 8.398, 22.58], [8.886, 7.248, 15.286], [7.302, 3.149, 22.568], [5.647, 5.418, 15.317], [6.154, 0.67, 16.885], [9.057, 1.856, 22.197], [2.055, 8.359, 20.625], [3.802, 3.153, 22.566], [0.307, 9.77, 21.108], [-0.143, 8.804, 15.046], [5.71, 5.76, 17.111], [0.23, 5.532, 18.955], [5.556, 10.171, 15.012], [9.174, 8.155, 17.38], [7.308, 4.523, 21.098], [0.306, 5.957, 22.626], [7.116, 7.623, 18.607], [3.806, 0.714, 22.625], [5.553, 3.112, 20.611], [5.554, 8.36, 20.625], [2.08, -0.071, 16.949], [7.414, 5.019, 19.024], [0.307, 0.712, 22.627], [0.309, 3.151, 22.566], [3.825, 5.015, 19.086], [2.056, 7.104, 22.204], [3.945, 10.112, 18.882], [7.312, 5.956, 22.629], [9.056, 0.38, 20.817], [5.558, 0.385, 20.815], [7.698, 9.116, 15.327], [0.483, 10.159, 19.029], [3.836, 4.718, 14.672], [3.655, 9.69, 15.019], [9.057, 5.635, 20.811], [9.054, 8.356, 20.624], [3.806, 5.958, 22.624], [7.354, 9.306, 17.481], [7.305, 9.77, 21.11], [5.556, 1.86, 22.196], [8.926, 5.791, 16.658], [3.479, 8.762, 16.966], [3.767, 2.095, 18.124], [2.212, 5.148, 16.711], [2.057, 1.861, 22.194], [1.6, 7.799, 17.368], [2.055, 5.637, 20.81], [0.883, 2.355, 17.71], [5.515, 8.813, 16.703], [9.127, 0.046, 14.819], [7.306, 0.711, 22.63], [9.058, 7.103, 22.204], [0.306, 8.398, 22.58], [5.558, 7.106, 22.206], [3.805, 7.435, 18.484], [7.301, 8.397, 22.582], [9.338, 0.305, 16.744], [9.722, 6.068, 13.754], [2.009, 9.305, 13.276], [8.972, 2.984, 17.471], [6.19, 9.7, 13.18], [7.814, 1.567, 14.686], [7.174, -0.076, 19.069], [2.503, 2.348, 15.312], [3.766, 7.074, 15.639], [7.924, 5.902, 12.41]]}, "run_times": ["melt and quench of 2 cells with the learned potential PET-MAD, 64 runs (153 atoms): 1,870 to 5,090 s each on 4 vCPUs (AMD EPYC, Intel Xeon).", "r²SCAN relaxation, 128 runs (153 atoms): 103 to 1,250 s each on 16 vCPUs (AMD EPYC, Intel Xeon).", "HSE06 single point, 4 runs (153 atoms): 381 to 768 s each on 16 vCPUs (AMD EPYC, Intel Xeon)."]}